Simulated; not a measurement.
{"formula": "Cs2SrP4O12", "space_group": "I-4", "property": "band gap", "method": {"name": "HSE06, without phonons or spin–orbit coupling, but for the values that name the coupling", "program": "dft"}, "notes": ["Coordinates of k are in the reciprocal axes of the conventional cell."], "values": {"band_gap_eV": 7.47, "gap_type": "indirect", "valence_top_at": "zone-boundary point k = (0.5, 0, 0.5)", "conduction_bottom_at": "Γ", "least_direct_gap_eV": 7.52, "least_direct_gap_at": "Γ", "band_gap_with_spin_orbit_eV": 7.47}, "structure": {"cell": {"a": 7.835, "c": 10.534}, "sites": [["Cs", "4e", 0, 0, 0.1741], ["Sr", "2c", 0, 0.5, 0.25], ["P", "8g", 0.1598, 0.2043, 0.5241], ["O", "8g", 0.0387, 0.8149, 0.5659], ["O", "8g", 0.1429, 0.6808, 0.0576], ["O", "8g", 0.1829, 0.7401, 0.3567]], "relaxed_in": "r²SCAN", "starting_structure": "a guess, made by putting other elements into another crystal's structure, and relaxing or resizing it with learned potentials"}, "ground_state": {"method": "r²SCAN", "program": "dft", "energy_above_hull_meV_per_atom": 0, "band_gap_eV": 6.43, "magnetic_order": "none"}, "notes_on_the_results": {"notes": ["Spin–orbit coupling doesn't change the gap in r²SCAN on this structure, and so is taken not to change HSE06's."], "on_the_method": {"known_error": "In our tests on 19 crystals other than halides to which it gave over 6 eV, HSE06 missed the measured gap, mostly an edge of absorption, by 0.65 eV on average, and was usually too narrow."}}, "run_times": {"this_property": ["HSE06 single point with band energies (19 atoms, 16 k-points, bands at 2 k-points): 21 s on 16 vCPUs (AMD EPYC).", "r²SCAN+SOC single point with band energies (19 atoms, 3×3×3 k-mesh, with a search for the band edges over many further k-points): 35 s on 16 vCPUs (AMD EPYC).", "Together these used 15 vCPU-minutes.", "Of these, the runs added for a study of the band edges with spin–orbit coupling (methods run: r²SCAN+SOC) used 9.3 vCPU-minutes.", "A calculation may also rest on runs that weren't added for it."]}}